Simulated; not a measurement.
{"formula": "Y2ZnGa", "space_group": "P4/mmm", "property": "orbital make-up of the electronic states", "method": {"name": "r²SCAN, with Löwdin's projections of the states", "program": "our DFT code", "known_error": "In our tests on 61 crystals, our DFT code and VASP agreed within 0.05 eV on a centre and 1 point on a share nine times in ten, but another choice of orbitals often changes a share by 10 to 60% of itself, and typically moves a centre by 0.1 eV, or by 0.3 for an early metal's d and 0.7 for a metal's p."}, "notes": ["Our DFT code projects the states on free atoms' orbitals, made orthogonal by Löwdin's method, and our own script averages over energy, so counts and shares are approximate.", "A shell's centre is the mean energy of the middle 80% of its filled states, over all its element's atoms, and its marks are the means around their 10% and 90% points. Its count includes its share of the bonds, so a formally empty shell has one too.", "In our tests against measurement (in arXiv:1505.05245 and arXiv:2007.11150), r²SCAN put the d states of Zn and Cd 1.6 to 3.2 eV too high.", "Energies are from the Fermi level, and states are counted down to −17 eV. A shell may have gaps between its marks, so its centre is a mean and needn't be a level. Weight in a distant band can pull a mark far out, and the centre too.", "Densities of states are of both spins, and are converged to about 5%, except beside narrow peaks and in dips. Those at the Fermi level are averaged over about 0.1 eV, so beside a steep edge they take in its tail.", "The rest of the states lies in shells that aren't named, such as most elements' outer s, or in no orbital, as between the atoms. Most metals' empty p shells aren't projected on, so their neighbours' counts and shares take in part of that weight.", "The d shell of Y is wide enough to take in part of the neighbours' states, so its weight in the filled states and at the Fermi level can be too high."], "caution": "The crystal's structure or ground state is in some doubt; see the notes after the results.", "structure": {"cell": {"a": 3.565, "c": 7.131}, "sites": [["Y", "2g", 0, 0, 0.2487], ["Zn", "1c", 0.5, 0.5, 0], ["Ga", "1d", 0.5, 0.5, 0.5]], "relaxed_in": "r²SCAN", "starting_structure": "a calculated one from the Alexandria database"}, "values": {"filled_shells": {"Y 4d": {"electrons_per_atom": 2.3, "centre_eV": -1.88, "lower_mark_eV": -5.4, "upper_mark_eV": -0.2}, "Zn 3d": {"electrons_per_atom": 9.9, "centre_eV": -7.23, "lower_mark_eV": -7.3, "upper_mark_eV": -7.1}, "Ga 4s": {"electrons_per_atom": 1.2, "centre_eV": -6.32, "lower_mark_eV": -7.7, "upper_mark_eV": -3.8}, "Ga 4p": {"electrons_per_atom": 2.4, "centre_eV": -1.89, "lower_mark_eV": -4.7, "upper_mark_eV": -0.5}}, "states_at_the_fermi_level_per_eV_per_atom": 0.6, "mean_states_per_eV_per_atom_in_ranges_from_the_fermi_level": {"−1.5 to 0 eV": 0.62, "−0.3 to 0 eV": 0.68, "0 to 0.3 eV": 0.51, "0 to 1.5 eV": 0.75}, "shares_at_the_fermi_level_percent": {"Y 4d": 78, "Ga 4p": 9, "Ga 4s": 1, "Zn 3d": 1, "the rest": 11}, "states_at_the_fermi_level_per_eV_per_atom_of_its_element": {"Y 4d": 0.94, "Zn 3d": 0.017, "Ga 4s": 0.027, "Ga 4p": 0.21}}, "ground_state": {"method": "r²SCAN", "program": "our DFT code", "energy_above_hull_meV_per_atom": 42, "magnetic_order": "none"}, "notes_on_the_results": {"notes": ["Within 1.5 eV of the Fermi level the density of states, per eV and atom and averaged over about 0.1 eV, is highest (1.48) at +1.40 eV. Within 1.5 eV of the Fermi level it is lowest (0.27) at +0.70 eV.", "The remaining notes are on the crystal's structure and ground state.", "Another structure of this formula, one from the Materials Project in space group Fm-3m, lies 13 meV per atom below the crystal."]}, "run_times": {"this_property": ["Our DFT code, r²SCAN single point with density of states (4 atoms, 500 k-points, 2,916-point k-mesh for the density of states): 16 s on 4 vCPUs (AMD EPYC)."]}}